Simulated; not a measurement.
{"formula": "YCuOTe", "space_group": "P4/nmm", "property": "relaxed structure and formation energy", "method": {"name": "r²SCAN", "program": "dft", "known_error": "On compounds other than oxides and halides in our tests, it missed measured formation enthalpies by 0.06 eV per atom and volumes by 1.6% on average. Its competing phases and elements may have used one too. Put on one zero, their energies agreed within 0.13 meV per atom in nine of ten, but about one magnetic run in fifty ended in another state."}, "notes": ["A learned potential took the relaxation's first steps, and DFT finished it. No distortion of lower symmetry was looked for, except any that an order of spins or orbitals brings, so the crystal may be unstable against one.", "The values with spin–orbit coupling rest on a further run, with no atom moved. All the others leave it out.", "The hull is built from a list of measured and predicted phases of these elements, in the same method. Most of those were relaxed by a learned potential and then loosely by DFT, which in a few left the potential's cell as it was.", "In our tests the cohesive energies of 22 transition metals missed by 0.4 eV per atom on average, and a compound carries its elements' errors in proportion.", "Our list of phases has no other structure of this formula, so none was compared.", "r²SCAN puts Cu's and Ag's filled d levels too high, so such a compound's gap is typically 0.6 to 1.1 eV too narrow, and can close.", "With spin–orbit coupling a gap in r²SCAN is usually too narrow, so it needn't be nearer the real one than the gap without."], "structure": {"origin_choice": 2, "cell": {"a": 3.982, "c": 9.391}, "sites": [["Y", "2c", 0.25, 0.25, 0.3862], ["Cu", "2a", 0.75, 0.25, 0], ["O", "2b", 0.75, 0.25, 0.5], ["Te", "2c", 0.25, 0.25, 0.8141]], "relaxed_in": "r²SCAN", "before_relaxation": {"source": "a calculated one from the Open Quantum Materials Database", "space_group": "P4/nmm", "origin_choice": 2, "cell": {"a": 3.995, "c": 9.354}, "sites": [["Y", "2c", 0.25, 0.25, 0.3846], ["Cu", "2a", 0.75, 0.25, 0], ["O", "2b", 0.75, 0.25, 0.5], ["Te", "2c", 0.25, 0.25, 0.813]]}}, "values": {"formation_energy_eV_per_atom": -2.02, "energy_above_hull_meV_per_atom": 43, "cohesive_energy_eV_per_atom": 5.3, "band_gap_eV": 1.64, "gap_is_direct": false, "least_direct_gap_eV": 2.24, "density_g_per_cm3": 6.6, "volume_Å3_per_atom": 18.61, "magnetic_order": "none", "formation_energy_with_spin_orbit_eV_per_atom": -2.014, "band_gap_with_spin_orbit_eV": 1.45, "least_direct_gap_with_spin_orbit_eV": 2.07, "dimensions_of_bonding": 3, "is_polar": false, "nearest_neighbours_Å": {"Y–O": 2.26, "Cu–Te": 2.65}, "neighbours": {"Y": "4 O at 2.26 Å and 4 Te at 3.39 Å [YO₄Te₄ square antiprism; 1 more Te at 4.02 Å]", "Cu": "4 Te at 2.65 Å and 4 Cu at 2.82 Å [CuTe₄ tetrahedron, angles 97 to 116°]", "O": "4 Y at 2.26 Å", "Te": "4 Cu at 2.65 Å and 4 Y at 3.39 Å"}, "shortest_distances_of_other_pairs_Å": {"Y–Y": 3.54}, "lowest_mixture_of_other_formulas": [{"formula": "Y2O2Te", "space_group": "I4/mmm", "share_of_atoms": 0.625, "formation_energy_eV_per_atom": -3.255, "structure_is_from": "the Materials Project"}, {"formula": "Cu7Te4", "space_group": "P-3m1", "share_of_atoms": 0.344, "formation_energy_eV_per_atom": -0.081, "structure_is_from": "OQMD"}, {"formula": "Cu", "share_of_atoms": 0.031}], "energy_above_that_mixture_meV_per_atom": 43}, "notes_on_the_results": {"notes": ["Through its 4 O and 4 Te, Y shares faces with 4 Y, edges with 4 Y and 4 Cu, and corners with 4 Y and 8 Cu. Through its 4 Te, Cu shares edges with 4 Y and 4 Cu, and corners with 8 Y and 4 Cu (Cu–Te–Cu 97°).", "The formation energy is relative to hcp Y (ferromagnetic in r²SCAN, unlike the real metal; the moments lower that metal by about 40 meV per Y atom), fcc Cu, O₂ molecules and trigonal Te.", "No moments survive from a start with parallel spins.", "The band gap is indirect, from Γ to a point near k = (0.42, 0.4, 0). The least direct gap lies at Γ. Here k is in the reciprocal axes of the conventional cell."]}, "run_times": {"relaxation_and_ground_state": ["The learned potential PET-MAD, first guess at the structure, which DFT may not use (8 atoms): 18 s on 4 vCPUs (AMD EPYC).", "r²SCAN single point, 3 runs (8 atoms): from 6 s (75 k-points) to 11 s (64 k-points, spin-polarised) on 4 vCPUs (AMD EPYC), summing to 26 s.", "r²SCAN relaxation (8 atoms, 64 k-points, 6 steps): 15 s on 4 vCPUs (AMD EPYC).", "r²SCAN single point with band energies, 4 runs (8 atoms, 64 k-points): from 6 s (bands at 10 k-points) to 10 s (bands at 63 k-points) on 4 vCPUs (AMD EPYC), summing to 31 s.", "r²SCAN+SOC single point with band energies (8 atoms, 75 k-points, bands at 12 k-points): 15 s on 4 vCPUs (AMD EPYC).", "r²SCAN+SOC single point with band energies (8 atoms, 75 k-points, with a search for the band edges over many further k-points): 9 s on 16 vCPUs (AMD EPYC).", "Together these used 9.4 vCPU-minutes."]}}